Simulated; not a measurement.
{"formula": "HfS3", "space_group": "P2_1/m", "property": "lattice thermal conductivity", "of": {"temperature_K": 600}, "method": {"name": "the phonons' Boltzmann equation with three-phonon, four-phonon and isotope scattering, and wave-like tunnelling between branches, on forces from r²SCAN+rVV10", "program": "The DFT code, phono3py 4.13 and FourPhonon 1.3, with our own scripts for the force constants", "known_error": "In our test of r²SCAN+rVV10 near 300 K on 14 crystals of layers or chains, and none of molecules, it was typically a factor of 1.4 from the measured value, and mostly too high."}, "notes": ["The conductivity is a mean over directions, for the perfect lattice as it is at 0 K, whether or not that survives to this temperature.", "The force constants were fitted to the forces in 178 randomly displaced supercells, with Born charges found by perturbation theory with r²SCAN.", "Across weak bonds the value is the least sure: in three layered crystals, other random supercells moved it by 11 to 24%, and the ratio of the best direction to the worst by up to 37%.", "The strongest bonds set the cubic forces' share, which says little of a loosely held atom.", "The carriers' medians are weighted by the heat that each mode carries, and that of the free path needn't be the product of the other two. These medians follow whichever modes still carry the heat, so more scattering can raise them.", "The carriers' speed along a direction is only its part that way, and the figures that name no direction are of the mean.", "Branches are counted from the lowest at each wavevector.", "The phonons' mesh has 1,309 wavevectors, and a listed mode's share of the heat is that of all its equivalent wavevectors together. The modes nearest Γ also stand for the longer waves that the mesh misses, so their shares, and those of the lowest frequencies, depend on the mesh. The four-phonon rates are sampled at random, so the lifetime and share of a mode that is scattered mostly that way can be far off.", "Tunnelling between branches is in the conductivity, and is left out of the shares of the heat and of the medians. Tunnelling isn't calculated again for any figure in grains, with one isotope or without four-phonon scattering.", "The grains' walls are taken to scatter every phonon.", "Wavevectors q are in the reciprocal axes of the conventional cell.", "The values leave out spin–orbit coupling.", "The remaining notes are on the crystal's structure and ground state.", "The gap in r²SCAN+rVV10 is typically 20 to 30% too narrow, by our tests."], "structure": {"cell": {"a": 5.104, "b": 3.596, "c": 8.987, "beta": 97.43}, "sites": [["Hf", "2e", 0.2149, 0.25, 0.3453], ["S", "2e", 0.0302, 0.25, 0.8277], ["S", "2e", 0.6233, 0.25, 0.8301], ["S", "2e", 0.7377, 0.25, 0.4466]], "relaxed_in": "r²SCAN+rVV10", "starting_structure": "a calculated one from the Materials Project"}, "values": {"conductivity_W_per_m_K": 5.5, "conductivity_by_axis_W_per_m_K": {"a": 5.1, "b": 11, "c": 0.85}, "principal_conductivities_W_per_m_K": [0.78, 5.1, 11], "isotopically_pure_conductivity_W_per_m_K": 5.5, "conductivity_in_100_nm_grains_W_per_m_K": 3.6, "lattice_thermal_diffusivity_mm2_per_s": 2.8, "isochoric_heat_capacity_MJ_per_m3_K": 1.96, "heat_carriers": {"median_free_path_nm": 43, "median_speed_km_per_s": 2.5, "median_lifetime_ps": 14, "percent_of_heat_capacity_that_carries_half_the_heat": 1.1}, "heat_carriers_along_the_best_direction": {"median_speed_km_per_s": 2.5, "median_lifetime_ps": 14, "percent_of_heat_capacity_that_carries_half_the_heat": 0.68}, "heat_carriers_along_the_worst_direction": {"median_speed_km_per_s": 1.5, "median_lifetime_ps": 40, "percent_of_heat_capacity_that_carries_half_the_heat": 0.09}, "frequency_below_which_heat_is_carried_cm-1": {"50%": 54, "90%": 135}, "percent_of_heat_by_frequency_cm-1": {"0 to 25": 12, "25 to 50": 35, "50 to 75": 24, "75 to 100": 12, "100 to 125": 5, "125 to 150": 4, "150 to 175": 1, "175 to 200": 1, "200 to 225": 2, "over 225": 4}, "percent_of_heat_by_branch": {"1": 19, "2": 24, "3": 33, "4": 6, "5": 3, "6": 2, "7 to 24": 12}, "modes_that_carry_the_most_heat": [{"branch": 3, "at": "q = (0, 1/17, 0)", "equivalent_wavevectors": 2, "frequency_cm-1": 30, "speed_km_per_s": 5.3, "lifetime_ps": 110, "percent_of_heat": 4.2}, {"branch": 3, "at": "q = (1/11, 1/17, 0)", "equivalent_wavevectors": 4, "frequency_cm-1": 37, "speed_km_per_s": 4.6, "lifetime_ps": 53, "percent_of_heat": 2.7}, {"branch": 2, "at": "q = (1/11, 0, 0)", "equivalent_wavevectors": 2, "frequency_cm-1": 15, "speed_km_per_s": 2.5, "lifetime_ps": 270, "percent_of_heat": 2.4}, {"branch": 3, "at": "q = (0, 1/17, 1/7)", "equivalent_wavevectors": 4, "frequency_cm-1": 32, "speed_km_per_s": 4.9, "lifetime_ps": 42, "percent_of_heat": 2.4}, {"branch": 3, "at": "q = (1/11, 1/17, −1/7)", "equivalent_wavevectors": 4, "frequency_cm-1": 38, "speed_km_per_s": 4.4, "lifetime_ps": 48, "percent_of_heat": 2.1}, {"branch": 2, "at": "q = (0, 1/17, 0)", "equivalent_wavevectors": 2, "frequency_cm-1": 14, "speed_km_per_s": 2.6, "lifetime_ps": 200, "percent_of_heat": 1.8}, {"branch": 1, "at": "q = (0, 1/17, 1/7)", "equivalent_wavevectors": 4, "frequency_cm-1": 16, "speed_km_per_s": 2.3, "lifetime_ps": 120, "percent_of_heat": 1.5}, {"branch": 3, "at": "q = (1/11, 1/17, 1/7)", "equivalent_wavevectors": 4, "frequency_cm-1": 39, "speed_km_per_s": 4.3, "lifetime_ps": 37, "percent_of_heat": 1.4}], "heat_capacity_weighted_anharmonic_linewidth_percent_of_frequency": 3.2, "that_linewidth_without_four_phonon_scattering_percent": 2.1, "cubic_forces_at_classical_thermal_displacements_percent_of_harmonic": 23, "four_phonon_percent_of_heat_carrying_phonons_scattering": 15, "tunnelling_percent_of_conductivity": 2}, "ground_state": {"method": "r²SCAN+rVV10", "program": "dft", "energy_above_hull_meV_per_atom": 0, "magnetic_order": "none"}, "notes_on_the_results": {"notes": ["The direction of the lowest principal value lies 1° from the normal to a and b.", "The conductivity would be 24% higher without four-phonon scattering, and 4% lower in the relaxation-time approximation.", "Our own correction for the longest sound waves, which phono3py's mesh samples poorly, gives 10% of the conductivity.", "A separate calculation of its harmonic spectrum, by frozen waves, found no imaginary mode at its own wavevectors."]}, "run_times": {"this_property": ["Drawing of randomly displaced supercells: 2 s on 4 vCPUs (AMD EPYC).", "r²SCAN+rVV10 single point, 124 runs: from 10 s (24 atoms, 20 k-points) to 81 s (40 atoms, 2×2×2 k-mesh) on 16 vCPUs, summing to 46 min.", "r²SCAN+rVV10 single point, 58 runs: from 23 s (24 atoms, 12 k-points) to 61 s (32 atoms, 2×2×2 k-mesh) on 4 vCPUs (AMD EPYC), summing to 32 min.", "r²SCAN DFPT permittivity and Born charges with their ground state (8 atoms, 96 k-points, 640-point k-mesh for the field's response in a reduced basis): 5.2 min on 16 vCPUs (AMD EPYC).", "phono3py and FourPhonon, phonon Boltzmann transport with three-phonon scattering and randomly sampled four-phonon processes, after a fit of force constants to given forces (8 atoms, 1,309 three-phonon q-points): 5.4 min on 16 vCPUs (AMD EPYC).", "Together these used 17 vCPU-hours."]}}